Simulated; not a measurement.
{"formula": "Mg8Ni2In", "space_group": "C2/m", "property": "orbital make-up of the electronic states", "method": {"name": "r²SCAN, with Löwdin's projections of the states", "program": "our DFT code", "known_error": "In our tests on 61 crystals, our DFT code and VASP agreed within 0.05 eV on a centre and 1 point on a share nine times in ten, but another choice of orbitals often changes a share by 10 to 60% of itself, and typically moves a centre by 0.1 eV, or by 0.3 for an early metal's d and 0.7 for a metal's p."}, "notes": ["Our DFT code projects the states on free atoms' orbitals, made orthogonal by Löwdin's method, and our own script averages over energy, so counts and shares are approximate.", "A shell's centre is the mean energy of the middle 80% of its filled states, over all its element's atoms, and its marks are the means around their 10% and 90% points. Its count includes its share of the bonds, so a formally empty shell has one too.", "Energies are from the Fermi level, and states are counted down to −12 eV, or −17 for In 5s and In 5p. A shell may have gaps between its marks, so its centre is a mean and needn't be a level. Weight in a distant band can pull a mark far out, and the centre too.", "Densities of states are of both spins, and are converged to about 5%, except beside narrow peaks and in dips. Those at the Fermi level are averaged over about 0.1 eV, so beside a steep edge they take in its tail.", "These states are calculated without spin–orbit coupling, which would split In 5p."], "caution": "Some of these results are doubtful; see the notes after them.", "values": {"filled_shells": {"Ni 3d": {"electrons_per_atom": 9.2, "centre_eV": -1.57, "lower_mark_eV": -2.2, "upper_mark_eV": -1.0}, "In 5s": {"electrons_per_atom": 1.7, "centre_eV": -5.64, "lower_mark_eV": -7.5, "upper_mark_eV": -2.0}, "In 5p": {"electrons_per_atom": 3.7, "centre_eV": -2.35, "lower_mark_eV": -4.8, "upper_mark_eV": -0.5}}, "states_at_the_fermi_level_per_eV_per_atom": 0.36, "mean_states_per_eV_per_atom_in_ranges_from_the_fermi_level": {"−1.5 to 0 eV": 0.78, "−0.3 to 0 eV": 0.38, "0 to 0.3 eV": 0.36, "0 to 1.5 eV": 0.39}, "shares_at_the_fermi_level_percent": {"Ni 3d": 15, "In 5p": 15, "In 5s": 2, "the rest": 69}, "states_at_the_fermi_level_per_eV_per_atom_of_its_element": {"Ni 3d": 0.3, "In 5s": 0.06, "In 5p": 0.58}}, "structure": {"cell": {"a": 7.942, "b": 11.804, "c": 4.855, "beta": 103.5}, "sites": [["Mg", "4g", 0, 0.2543, 0], ["Mg", "4i", 0.3892, 0, 0.2034], ["Mg", "8j", 0.1947, 0.134, 0.5765], ["Ni", "4h", 0, 0.3176, 0.5], ["In", "2a", 0, 0, 0]], "relaxed_in": "r²SCAN", "starting_structure": "a calculated one from the Alexandria database"}, "ground_state": {"method": "r²SCAN", "program": "our DFT code", "energy_above_hull_meV_per_atom": 69, "magnetic_order": "none"}, "notes_on_the_results": {"notes": ["Within 1.5 eV of the Fermi level the density of states, per eV and atom and averaged over about 0.1 eV, is highest (2.72) at the lower end of that range. Within 1.5 eV of the Fermi level it is lowest (0.33) at +0.40 eV.", "The rest of the states lies in shells that aren't named, such as most elements' outer s, or in no orbital, as between the atoms. At the Fermi level it is so large that the named shells are a poor description. Most metals' empty p shells aren't projected on, so their neighbours' counts and shares take in part of that weight."]}, "run_times": {"this_property": ["Our DFT code, r²SCAN single point with density of states (11 atoms, 288 k-points, 1,400-point k-mesh for the density of states): 27 s on 16 vCPUs (AMD EPYC)."]}}